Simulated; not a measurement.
{"material": "A monolayer of GeSe, of SnS's type, at −2% strain along y (with x held)", "series": ["A monolayer of GeSe: the strain along y (with x held) changes"], "method": "Plane-wave PAW DFT in VASP, with static nuclei and a dipole correction, for a free-standing layer. It's relaxed in r²SCAN+rVV10 at 600 eV and 10×10 k-points, and everything is relaxed again in each of r²SCAN, PBEsol and LDA. In PBEsol and LDA, in which some of its forms have small gaps, the energies of its path and forms are instead from single points on those structures, with 20×20 k-points. The strain is from each method's own relaxed lattice (positive is tensile), and is held. No larger cell was tried, so an antipolar or other form could lie lower. HSE06 gives single points on the r²SCAN+rVV10 structures, at 350 eV and 8×8 k-points. Levels are generalised Kohn–Sham ones, on the mesh and the lines of symmetry, or for HSE06 on its mesh and at the main method's edges and valleys. Spin–orbit coupling is left out unless it's named, and starts with spin were tried in r²SCAN+rVV10. The layer's type of structure is assumed, and it may never have been made in that form. The polar form is tested by shaking it and relaxing it again without symmetry, in one cell. A reversal is the same in every cell, on the polar form's lattice. Its path is a climbing-image elastic band without symmetry, by way of the lowest of several forms that lie midway between the polarities. Any other of those that lies under that band's top gets a band too, and the lowest top, to within 1%, is the barrier. It's tested for a lower way beside it, by its curvatures or, if it's a midway form, by a shake. HSE06's barrier is only the highest of its energies at the summits and wells of r²SCAN+rVV10's path, and not its own saddle's. Real layers switch by nuclei and moving walls, so the barrier gives no coercive field or Curie temperature. The FFT grids are set by hand, so that compared runs share them, and VASP warns wherever one is under its accurate size.", "definitions": "The layer has two puckered planes, in a rectangular cell of 4 atoms. Its polar shift is the metals' along x (armchair), against the chalcogens that they face across the layer. The polarisation is the dipole per area, from Berry phases on the straight way from no shift, and the effective charge is a metal's share of that dipole over the shift. The barrier is the top of the path over the polar form, with that form's lattice held.", "known_errors": ["Against measurements, r²SCAN+rVV10's mean absolute error, as a share of their mean, is 0.4% for lattice constants (16 values; 8% in changes between like cases, with 15 of 16 the right way; mark met); 21% for polar displacements in the types of NbOI₂ and CuInP₂S₆ (8 values, mostly too low; 33% in changes between like cases, with 5 of 5 the right way; mark missed); 5% for the metals' pairing in NbOI₂'s type (3 values, mostly too high; 16% in changes between like cases, with 3 of 3 the right way; mark met); and it's right on whether one cell is polar, antipolar or centred for 17 of 17 compounds (mark met). The marks are our own, and were set beforehand. Nearly all those measurements are of bulk crystals, and some at room temperature. They don't include the lattices of SnS, SnSe, GeS or GeSe, on which the methods differ far more.", "Polarisations and barriers weren't checked against measurements. In an early sample of these monolayers, r²SCAN+rVV10's barriers differ from the RPA's by 4.6% (4 cases, mostly above, and 8% at worst). A barrier depends steeply on the lattice. Repeats with other shakes and four times the search found no lower form, and moved the relaxed barriers by up to 0.2 meV a cell in SnS, GeSe and In₂Se₃, and 2.5 meV (0.9%) in CuInP₂S₆.", "In an early sample, Quantum ESPRESSO differs from VASP by 0.1% (2 cases, mostly below, and 0.8% at worst) in the polarisation, and 3.0% (2 cases, and 47% at worst) in the barrier. Each such percentage is the sum of the differences' sizes over the sum of the values'. A later case can differ by more than the sample's worst.", "Band edges and gaps weren't checked against measurements. These methods' gaps, HSE06's included, are usually under a free layer's quasiparticle gap."], "doubts": ["Some of these results are doubtful; see the notes after them."], "verdict": {"r²SCAN+rVV10": "The polar form is a local minimum.", "r²SCAN": "The polar form is a local minimum.", "PBEsol": "The polar form is a local minimum.", "LDA": "The polar form is a local minimum.", "methods_agree_on_whether_it_has_a_stable_polar_form": "yes", "lower_forms": "Another form, listed below or met on the path of reversal, lies under it by at least 70 meV a cell in r²SCAN+rVV10 and 25 meV a cell in r²SCAN."}, "form_relaxed_from_a_polar_start": {"r²SCAN+rVV10": {"lattice_A": [4.616, 3.697], "thickness_A": 2.59, "polar_shift_A": 0.566}, "r²SCAN": {"lattice_A": [4.753, 3.678], "thickness_A": 2.62, "polar_shift_A": 0.636}, "PBEsol": {"lattice_A": [4.071, 3.864], "thickness_A": 2.66, "polar_shift_A": 0.233}, "LDA": {"lattice_A": [4.026, 3.834], "thickness_A": 2.64, "polar_shift_A": 0.221}, "r²SCAN+rVV10_bonds_A": ["Ge: 1 Se at 2.53, 2 Se at 2.54, 2 Se at 3.42"], "tension_along_x_and_y_N_per_m": {"r²SCAN+rVV10": [-0.46, -1.04], "r²SCAN": [-0.39, -1.0], "PBEsol": [-0.53, -1.25], "LDA": [-0.58, -1.33]}, "polarisation_pC_per_m": {"r²SCAN+rVV10": 515.0, "r²SCAN": 533.0, "PBEsol": 294.0, "LDA": 294.0, "HSE06": 509.0}, "effective_charge_e": {"r²SCAN+rVV10": 4.8, "r²SCAN": 4.6, "PBEsol": 6.2, "LDA": 6.4, "HSE06": 4.8}, "gap_eV": {"r²SCAN+rVV10": 1.4, "r²SCAN": 1.657, "PBEsol": 0.571, "PBEsol with spin–orbit coupling": 0.542, "LDA": 0.512, "HSE06": 1.688}, "valence_and_conduction_edges_against_the_vacuum_above_eV": {"r²SCAN+rVV10": [-4.849, -3.449], "r²SCAN": [-5.064, -3.407], "PBEsol": [-4.071, -3.5], "PBEsol with spin–orbit coupling": [-4.066, -3.524], "LDA": [-4.172, -3.66], "HSE06": [-4.978, -3.29]}, "their_places": {"r²SCAN+rVV10": ["0.80 of the way from Γ to X", "0.77 of the way from Γ to Y"], "PBEsol with spin–orbit coupling": ["0.80 of the way from Γ to X", "0.81 of the way from Γ to Y"], "HSE06": ["0.80 of the way from Γ to X", "0.77 of the way from Γ to Y"]}}, "other_forms'_energies_on_that_lattice_meV_per_cell": {"with no polar shift": {"r²SCAN+rVV10": 560.25, "r²SCAN": 747.76, "PBEsol": 27.14, "LDA": 23.85, "HSE06": 531.43}, "with the shift turned along y": {"r²SCAN+rVV10": 557.68, "r²SCAN": 740.67, "PBEsol": 26.85, "LDA": 23.62}, "with the cell's two metals shifted opposite ways": {"r²SCAN+rVV10": 232.45, "r²SCAN": 242.07, "PBEsol": "relaxes to no shift", "LDA": "relaxes to no shift"}, "relaxed from a start with the two planes slid opposite ways, and the metals close together between the chalcogens": {"r²SCAN+rVV10": -69.5, "r²SCAN": -24.87, "PBEsol": 58.27, "LDA": 83.55}}, "reversal_with_the_lattice_held": {"barrier_meV_per_cell": {"r²SCAN+rVV10": 408.26, "r²SCAN": 520.92, "PBEsol": 26.85, "LDA": 23.62, "HSE06": 380.97}, "methods_agree_that_the_top_is_above_the_polar_form": "yes", "route": {"r²SCAN+rVV10": "By the form with the cell's two metals shifted opposite ways, with a top on each side of that.", "r²SCAN": "By the form with the cell's two metals shifted opposite ways, with a top on each side of that.", "PBEsol": "By the form with the shift turned along y, which is its top to within 0.5 meV.", "LDA": "By the form with the shift turned along y, which is its top to within 0.5 meV."}, "r²SCAN+rVV10_path": {"note": "The second half is the first one's image.", "distance_over_all_atoms_A": [0.0, 0.17, 0.37, 0.58, 0.88, 1.13], "energy_meV_per_cell": [0.0, 45.9, 256.5, 408.3, 254.6, 232.5], "polar_shift_A": [0.57, 0.5, 0.36, 0.2, 0.02, 0.0], "bonds_at_the_top_A": ["Ge: 1 Se at 2.47, 1 Se at 2.79, 1 Se at 2.92, 1 Se at 3.00, 1 Se at 3.12", "Ge: 1 Se at 2.50, 1 Se at 2.59, 1 Se at 2.60, 1 Se at 3.34, 1 Se at 3.35"], "largest_force_left_at_the_top_eV_per_A": 0.016}}, "r²SCAN+rVV10_structure_relaxed_from_a_polar_start": {"cell_A": [[4.6158, 0.0, 0.0], [0.0, 3.6969, 0.0], [0.0, 0.0, 17.0]], "fractional_positions": {"Ge": "0.1067 0.0000 0.5763; 0.6067 0.5000 0.4237", "Se": "0.4842 0.5000 0.5689; 0.9842 0.0000 0.4311"}}, "notes_on_the_results": {"doubts": ["In r²SCAN+rVV10 and r²SCAN the Berry phase can't be followed from no shift, as when the gap closes on the way. A polarisation is then given only if its last points are smooth, on the smallest branch that points the way in which it grows.", "In r²SCAN+rVV10 and r²SCAN the gap closes with no polar shift or at the top, so those energies depend more on the k-mesh."]}, "run_times": ["r²SCAN+rVV10 relaxation in VASP (4 atoms): 1,174 s on 32 vCPUs (Intel Xeon).", "r²SCAN+rVV10 relaxation in VASP, 8 runs (4 atoms): 215 to 858 s each on 16 vCPUs (AMD EPYC, Intel Xeon).", "r²SCAN+rVV10 single point and bands in VASP (4 atoms): 179 s on 32 vCPUs (AMD EPYC).", "r²SCAN+rVV10 elastic band in VASP, 2 runs (4 atoms): 1,052 to 2,276 s each on 32 vCPUs (AMD EPYC).", "r²SCAN+rVV10 Berry phases in VASP (4 atoms): 537 s on 32 vCPUs (AMD EPYC).", "r²SCAN relaxation in VASP, 8 runs (4 atoms): 307 to 733 s each on 16 vCPUs (AMD EPYC, Intel Xeon).", "r²SCAN single point and bands in VASP (4 atoms): 142 s on 32 vCPUs (AMD EPYC).", "r²SCAN elastic band in VASP, 2 runs (4 atoms): 862 to 2,114 s each on 32 vCPUs (AMD EPYC, Intel Xeon).", "r²SCAN Berry phases in VASP (4 atoms): 304 s on 32 vCPUs (AMD EPYC).", "PBEsol relaxation in VASP, 6 runs (4 atoms): 141 to 437 s each on 8 vCPUs (AMD EPYC, Intel Xeon).", "PBEsol single point and bands in VASP (4 atoms): 69 s on 16 vCPUs (Intel Xeon).", "PBEsol single point and bands with spin–orbit coupling in VASP (4 atoms): 274 s on 32 vCPUs (AMD EPYC).", "PBEsol relaxation in VASP, 2 runs (4 atoms): 259 to 305 s each on 16 vCPUs (AMD EPYC, Intel Xeon).", "PBEsol elastic band in VASP (4 atoms): 534 s on 32 vCPUs (AMD EPYC).", "PBEsol Berry phases in VASP (4 atoms): 214 s on 16 vCPUs (AMD EPYC).", "PBEsol single points in VASP, 4 runs (4 atoms): 65 to 87 s each on 16 vCPUs (Intel Xeon).", "PBEsol single points in VASP, 5 runs (4 atoms): 54 to 98 s each on 32 vCPUs (AMD EPYC, Intel Xeon).", "LDA relaxation in VASP, 6 runs (4 atoms): 127 to 447 s each on 8 vCPUs (AMD EPYC, Intel Xeon).", "LDA single point and bands in VASP (4 atoms): 66 s on 16 vCPUs (AMD EPYC).", "LDA relaxation in VASP, 2 runs (4 atoms): 264 to 282 s each on 16 vCPUs (Intel Xeon).", "LDA elastic band in VASP (4 atoms): 317 s on 32 vCPUs (Intel Xeon).", "LDA Berry phases in VASP (4 atoms): 198 s on 16 vCPUs (AMD EPYC).", "LDA single points in VASP, 5 runs (4 atoms): 64 to 118 s each on 16 vCPUs (AMD EPYC, Intel Xeon).", "LDA single points in VASP, 5 runs (4 atoms): 70 to 98 s each on 32 vCPUs (AMD EPYC, Intel Xeon).", "HSE06 single point in VASP, 4 runs (4 atoms): 558 to 970 s each on 32 vCPUs (AMD EPYC, Intel Xeon).", "r²SCAN+rVV10 single points with spin in VASP, 2 runs (4 atoms): 482 to 627 s each on 16 vCPUs (AMD EPYC, Intel Xeon).", "HSE06 Berry phases in VASP (4 atoms): 849 s on 16 vCPUs (Intel Xeon)."]}